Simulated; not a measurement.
{"step": "Zn(C2H5)2Cl* → Zn(C2H5)2* + Cl*", "face": "Ru(0001)", "about": "Part of a network of reactions for the thermal atomic layer deposition of Ru on itself. The slab was cut from the crystal at rev-vdW-DF2's lattice (a = 2.711, c = 4.276 Å), and is 6.4 Å thick, with its lowest 50% of atoms held. In rev-vdW-DF2's tests of this slab with Cl, CO and an adatom, a finer k-mesh than the energies' moved an energy of adsorption by up to 0.01 eV (0.5%), a wider cell (where the site was the same) by 0.01 eV (0.6%), and more held layers by 0.07 eV (3.3%), where the percentages are of those energies' mean size.", "method": "Plane-wave PAW DFT in our DFT code. rev-vdW-DF2 made the structures and vibrations, from starts that learned potentials proposed, and r²SCAN+rVV10, optB88-vdW and RPBE are single points on those structures. optB88-vdW is close kin to rev-vdW-DF2, so their agreement shows little, and RPBE has no dispersion, so it binds large fragments too weakly. A star marks what is adsorbed. Each fragment is alone in its cell on a clean face, where a film that grows is crowded and rough. Energies are electronic, with no zero-point energy unless they say so. The slab is Ru64, with its lowest 32 atoms held, in a cell of 1.02 nm² by 25 Å, with a dipole correction. Its k-mesh is 2×2 shifted for structures and 3×3 shifted for energies, which are extrapolated from a Gaussian smearing of 0.2 eV. Each energy had a search for lower electronic states. rev-vdW-DF2's also tested for a magnet, and the other methods have spin only where it found one. Wavenumbers are with the slab held still, so by the reduced mass the stretch of a bond to one of its atoms is too low, by up to about half where that atom is much the lighter. Reactants and products are each at their lowest found, and apart, from runs that aren't among those timed here. For a metal complex that any cycle doses, a whole silane, H2, O2, O3 and N2O, that is only among the forms in which it lands from the gas. Atoms count as bonded within 1.22 times the sum of their covalent radii plus 0.1 Å, and hollows of different stacking aren't told apart.", "search": "The learned potential PET-MAD began 18 scans and 40 guesses with the bonds half made, and refined the lowest, which it also tried at 24 other places. Another learned potential climbed from 32 copies of the lowest tops. DFT tried 3 of the lowest paths, and a lower one may exist. Moves between sites and conformers are taken to be faster than the step. One calculator jumped between all these structures, which is the likely cause of any warning on its trajectory's energy.", "known_errors": ["Against 15 barriers of small molecules on Ru, Rh, Ir and NiAl, derived from measurements (three are those of functionals that match molecular beams, one of them RPBE), the mean absolute error was 0.41 eV (46% of the mean size) in rev-vdW-DF2, 0.50 (55%) in r²SCAN+rVV10, 0.35 (39%) in optB88-vdW and 0.16 (18%) in RPBE. On average rev-vdW-DF2 put the 7 from the gas 0.56 eV (77%) too low, the 5 splittings on the surface 0.29 eV (31%) too low and the 3 recombinations 0.28 eV (22%) too high. In rev-vdW-DF2, 29 differences between them of over 0.2 eV (0.87 on average) were 58% off, and 86% had the right sign. So rev-vdW-DF2 missed our pass mark (0.2 eV and 25%, with differences under 50% off and 85% right in sign). RPBE met it. Trends between faces are barely tested. No measured case had a halogen, a precursor or a large ligand, or was on Mo or a silicide.", "In all 26 whole reactions that were checked against tabulated enthalpies (of metal halides, carbonyls and RuO₄), all four methods put the way from the gaseous precursor to the film too far uphill, by a mean 1.6 to 1.9 eV a molecule (47% to 57% of the mean size). Their spread doesn't show this error, and how it's shared among the steps is unknown.", "A random 162 steps were searched again on PET-MAD alone, about three times as hard and from another seed. In rev-vdW-DF2 its top was over 0.1 eV lower (about 14% of a typical barrier) in 24, and that much higher in 11. Only 10 of the lower ones were converged saddles that lead to the products, and those were at most 0.5 eV lower.", "As a test of the program alone, VASP made r²SCAN+rVV10 single points on the same structures for 1099 steps of smaller fragments without spin. Its barriers differed from our DFT code's by a mean 0.004 eV (0.6% of their mean size), and by at most 0.03."], "outcome": "The top is a saddle that was converged on DFT's forces, with a negative curvature along its mode. DFT relaxations from its two sides gave the structures before and after it. Those could stop at 0.05 eV/Å, so either may be a shelf and no true minimum.", "top_above_the_reactants_eV": {"rev-vdW-DF2": 0.1, "r²SCAN+rVV10": 0.13, "optB88-vdW": 0.11, "RPBE": 0.1, "range": "0.03 eV, 27% of their mean size (0.03 eV without RPBE)"}, "rates": {"about": "By transition-state theory, at kT/h over the highest in free energy of the top and the two sides, with no tunnelling, diffusion or count of equivalent paths. Where two fragments meet, a constant is per site, and is to be multiplied by both coverages. The adsorbate's atoms vibrate harmonically on a rigid slab, with imaginary modes and those under 50 cm⁻¹ raised to that, which understates the entropy of what is loosely bound.", "°C": [200, 300, 400], "forward": {"rev-vdW-DF2_zero_point_change_to_the_top_eV": 0.0, "rev-vdW-DF2_prefactor_over_the_top_at_300_°C_per_s": "4.1e+12", "log10_rate_constant_per_s": {"rev-vdW-DF2": [11.5, 11.7, 11.9], "r²SCAN+rVV10": [11.1, 11.4, 11.6], "optB88-vdW": [11.4, 11.7, 11.8], "RPBE": [11.5, 11.7, 11.8], "range": [0.4, 0.3, 0.3], "range_without_RPBE": [0.4, 0.3, 0.3]}}}, "in_rev-vdW-DF2": {"apart": {"Zn(C2H5)2Cl*": "Zn to 3 Ru; C to 1 Ru (×2); Cl to 1 Ru", "Cl*": "Cl to 3 Ru"}, "along_the_path": {"before": {"eV_against_the_top_on_the_structures_mesh": -0.09, "parting_Zn1–Cl16_Å": 2.27, "bonded": "Zn to 3 Ru; C to 1 Ru (×2); Cl to 1 Ru"}, "top": {"eV_against_the_top_on_the_structures_mesh": 0.0, "parting_Zn1–Cl16_Å": 2.65, "bonded": "Zn to 3 Ru; C to 1 Ru (×2); Cl to 1 Ru"}, "after": {"eV_against_the_top_on_the_structures_mesh": -0.73, "parting_Zn1–Cl16_Å": 3.22, "bonded": "Zn to 3 Ru; C to 2 Ru (×2); H to 1 Ru (×2); Cl to 3 Ru"}}, "at_the_top": {"bonds_to_the_slab_Å": {"Zn1–Ru(s)": [2.49, 2.5, 2.56], "C2–Ru(s)": [2.38], "C9–Ru(s)": [2.37], "Cl16–Ru(s)": [2.44]}, "own_bonds_Å": {"Zn1–C2": 2.19, "C2–C5": 1.52, "Zn1–C9": 2.19, "C9–C12": 1.52, "Zn1–Cl16": 2.65}, "bader_charge_e": -0.44, "bader_charges_e": {"Zn1": 0.7, "C2": -0.29, "C5": 0.03, "C9": -0.29, "C12": 0.03, "Cl16": -0.52}, "work_function_eV": {"clean": 5.3, "with_it": 4.13}, "d_band_centre_of_the_bonded_atoms_when_clean_eV": -1.46, "largest_move_of_a_slab_atom_Å": 0.14, "wavenumbers_cm-1": "98i 33 59 72 86 102 112 122 130 155 198 226 228 230 299 304 337 340 463 475 854 861 945 953 1000 1003 1136 1137 1181 1215 1330 1332 1361 1369 1379 1384 1431 1436 2670 2683 2686 2704 2899 2901 2902 2904 2969 2972", "structure_Å": "Zn1 0.00 0.00 1.94; C2 0.00 2.14 2.41; H3 -0.25 1.50 3.30; H4 -0.91 2.76 2.36; C5 1.22 2.95 2.82; H6 1.36 3.85 2.16; H7 2.16 2.38 2.78; H8 1.12 3.38 3.83; C9 -1.85 -1.08 2.41; H10 -2.84 -0.61 2.37; H11 -1.41 -0.54 3.30; C12 -1.94 -2.55 2.82; H13 -2.34 -2.67 3.84; H14 -0.97 -3.07 2.76; H15 -2.65 -3.12 2.17; Cl16 2.31 -1.27 2.23; Ru(s) -1.44 -0.85 0.09; Ru(s) 1.43 -0.83 -0.01; Ru(s) 0.01 1.66 0.08"}}, "notes": ["Zn(C2H5)2* has no energy, as it relaxed to Zn(C2H5)* + C2H5*.", "Past the top further bonds part, to give Zn* + 2 C2H5* + Cl*, so the path doesn't end at the equation's products, and any backward rate follows only from detailed balance."], "run_times": ["a search for a fragment's poses with the learned potential PET-MAD (80 atoms): 1,403 s on 16 vCPUs (Intel Xeon).", "a search for a step's saddles with the learned potential PET-MAD (80 atoms): 1,115 s on 16 vCPUs (AMD EPYC).", "rev-vdW-DF2 search for a saddle and its ends in our DFT code, with the learned potential PET-MAD choosing the steps (80 atoms): 1,042 s on 16 vCPUs (AMD EPYC).", "rev-vdW-DF2 relaxation of a slab in our DFT code (64 atoms): 29 s on 16 vCPUs (AMD EPYC).", "rev-vdW-DF2 single point on a slab in our DFT code, with a search for lower electronic states, 3 runs (64 to 80 atoms): 18 to 881 s each on 16 vCPUs (AMD EPYC, Intel Xeon).", "r²SCAN+rVV10 single point on a slab in our DFT code, with a search for lower electronic states, 2 runs (64 to 80 atoms): 115 to 318 s each on 16 vCPUs (AMD EPYC, Intel Xeon).", "optB88-vdW single point on a slab in our DFT code, with a search for lower electronic states, 2 runs (64 to 80 atoms): 35 to 73 s each on 16 vCPUs (AMD EPYC, Intel Xeon).", "RPBE single point on a slab in our DFT code, with a search for lower electronic states, 2 runs (64 to 80 atoms): 31 to 61 s each on 16 vCPUs (AMD EPYC, Intel Xeon).", "searches for saddles and their ends with a learned potential, and not DFT (80 atoms): 10 s on one shared H100.", "rev-vdW-DF2 force constants of an adsorbate by finite differences in our DFT code, 3 runs (80 atoms): 485 to 997 s each on 16 vCPUs (AMD EPYC, Intel Xeon)."]}